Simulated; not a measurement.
{"molecule": "Pt(acac)", "what": "How (acetylacetonato)platinum ionises, takes up an electron and breaks into ions, in the gas", "formula": "C5H7O2Pt", "ligands": {"acac": "acetylacetonato"}, "about": "Each species is calculated as one molecule in vacuum, in its lowest form found. Molecules are chosen to fill series, and some have never been made.", "series": ["The ions of M(acac), in the gas", "The ions of PtX, in the gas", "Ions by the loss of acac from M(acac), in the gas", "Ions by the loss of X from PtX, in the gas"], "method": {"program": "PySCF 2.15.1, with density fitting. Our own code converges most of its orbitals, by direct minimisation, moves the atoms, and does some of its sums in a faster order.", "structures": "Relaxed in ωB97X-D3(BJ) and def2-TZVP (def2-SVP on C and H past 12 atoms), with core potentials beyond Kr, and with diffuse s and p functions for an anion. Differences of its forces gave the harmonic vibrations. Hirshfeld's charges and spins rest on spherical, spin-restricted Hartree–Fock atoms in their ground configurations, with fractional fillings.", "search": "A neutral's shapes, conformers and spins were searched with the learned potential OrbMol-v2, and then with DFT. Each ion was relaxed in its likely spins, first in def2-SVP, from the neutral's structure, from forms that the potential proposed and, with up to 8 atoms, from stretched and bent ones. It's the lowest form that any start reached, even if its bonds changed. Other isomers weren't searched for, and may lie lower.", "energies": "Differences of single points on those structures, with all electrons and scalar relativity (X2C), in x2c-TZVPPall with diffuse s, p and d functions (on H, x2c-TZVPall with a diffuse s). Each electronic state is the lowest found in ωB97X-D3(BJ), and the other methods start from it. Open shells are unrestricted, and so is a singlet where that was found to lower it. The main method is ωB97M-V, whose VV10 term is added after convergence, and B2GP-PLYP is a double hybrid. Each species has the spin that is lowest in ωB97M-V, unless all three other functionals put another lower. PBE0, and r²SCAN more so, tend to spread a hole or an extra electron too widely, which makes such ions too stable. An anion counts only if it holds its electron, in ωB97M-V and at its own structure, since the energy of one that doesn't depends on the basis.", "shared_terms": "Every method's value includes the same spin–orbit shift, from two-component X2C with Boettger's screening, in a split-valence basis, with 30% exact and 70% non-collinear Slater exchange, whose spin part is scaled where a transition metal's spin would otherwise change. In tests that scaling itself lowered a state by up to 0.14 eV (2% of an ionisation energy), and which states had it isn't recorded. The shift can also miss much of a degenerate level's lowering, which matters most in small radicals of heavy metals. Adiabatic values and thresholds are for 0 K, with the same unscaled zero-point energies. Vertical ones have none. An affinity is positive where the anion lies below the neutral.", "neutrals_whose_search_was_refined_in_PBE0-D3(BJ)_in_dft": ["Pt(acac)", "acac"]}, "checks_against_measurements": ["On 24 measured vertical ionisation energies of transition metals' compounds (d⁰ and d¹⁰ halides and oxides, metallocenes and two carbonyls), ωB97M-V is off by a mean of 0.22 eV (2.3%), which passes the limit of 5% that was set beforehand, as do its trends. It had no case like this one, so this counts as unchecked.", "On 23 measured adiabatic ionisation energies of transition metals' compounds (small oxides, carbonyls, Cp compounds and three monofluorides), ωB97M-V is off by a mean of 0.22 eV (2.9%), which passes the limit of 5% that was set beforehand, as do its trends. It had no case like this one, so this counts as unchecked.", "On 36 measured adiabatic electron affinities of transition metals' compounds (mostly oxides and carbonyls, with only two halides), ωB97M-V is off by a mean of 0.20 eV (9.8%), which passes the limit of 12% that was set beforehand, as do its trends. It had no case like this one, so this counts as unchecked.", "On 14 measured vertical detachment energies (two thirds of them of metal halides' closed-shell anions), ωB97M-V is off by a mean of 0.13 eV (2.7%), but that is too few to judge. It gave no value for 1 more. Its mean signed error is -2.0%, and its largest is 0.22 eV. Its differences between related molecules are 17% off, and 5 of the 5 that are clearly not zero have the right sign. The other methods' mean errors are PBE0-D3(BJ) 11.1% on 14, r²SCAN-D4 15.0% on 14, B2GP-PLYP-D3(BJ) 5.4% on 14, CCSD(T) 1.2% on 14.", "On 16 measured thresholds of dissociative ionisation (of halomethanes, three hydrides and three carbonyls), ωB97M-V is off by a mean of 0.25 eV (2.1%), which passes the limit of 3% that was set beforehand, as do its trends. It had no case like this one, so this counts as unchecked.", "Vertical affinities and the other thresholds have no check of their own."], "check_of_the_search": "120 of these molecules, of up to 25 atoms, were drawn at random and calculated again from other starts, with twice the search. Of 63 main-group ones, 59 kept their ionisation energies and adiabatic affinity within 0.05 eV (about 0.5% of an ionisation energy), and in 1 a value changed by over 0.2 eV or only one search found the ion. Of 57 with a transition metal, 54 kept their ionisation energies and adiabatic affinity within 0.05 eV (about 0.5% of an ionisation energy), and in none a value changed by over 0.2 eV or only one search found the ion.", "check_in_a_second_code": "Psi4 1.11 repeated ωB97M-V's single points for 56 small molecules drawn at random, from its own first guess and with no search for the electronic state. Of 99 adiabatic ionisation energies and affinities, 88 agree within 0.02 eV (about 0.2% of an ionisation energy, or 1% of an affinity), and 9 differ by over 0.1 eV. In 8 of those Psi4's total energies are the higher, as they would be if it stopped in a higher state. The median difference is 0.3 meV. ", "doubts": ["Some of these results are doubtful; see the notes after them."], "ionisation": {"vertical_ionisation_energy": {"eV": {"ωB97M-V": 7.48, "PBE0-D3(BJ)": 7.36, "r²SCAN-D4": 7.21, "B2GP-PLYP-D3(BJ)": 7.41}, "agreement": "They agree on its sign, and span 0.27 eV (4% of ωB97M-V's).", "of_which_eV": {"spin–orbit": -0.12}}, "adiabatic_ionisation_energy": {"eV": {"ωB97M-V": 7.06, "PBE0-D3(BJ)": 6.93, "r²SCAN-D4": 6.82, "B2GP-PLYP-D3(BJ)": 6.99}, "agreement": "They agree on its sign, and span 0.24 eV (3% of ωB97M-V's).", "of_which_eV": {"zero-point": 0.03, "spin–orbit": -0.11}}, "the_ion's_relaxation_from_the_neutral's_structure_in_ωB97M-V_eV": -0.45, "the_orbital_that_is_emptied_in_ωB97M-V": {"percent_on": {"Pt 5d": 60, "O 2p": 30, "beyond the free atoms' filled and partly filled shells": 4}, "rms_radius_Å": 1.6, "without_that_electron_it_is_a": "singlet"}}, "attachment": {"vertical_electron_affinity": {"eV": {"ωB97M-V": 0.72, "PBE0-D3(BJ)": 0.9, "r²SCAN-D4": 1.15, "B2GP-PLYP-D3(BJ)": 0.92}, "agreement": "They agree on its sign, and span 0.43 eV (60% of ωB97M-V's).", "of_which_eV": {"spin–orbit": 0.03}}, "adiabatic_electron_affinity": {"eV": {"ωB97M-V": 1.09, "PBE0-D3(BJ)": 1.15, "r²SCAN-D4": 1.33, "B2GP-PLYP-D3(BJ)": 1.18}, "agreement": "They agree on its sign, and span 0.24 eV (22% of ωB97M-V's).", "of_which_eV": {"zero-point": 0.04, "spin–orbit": 0.06}}, "anion's_vertical_detachment_energy": {"eV": {"ωB97M-V": 1.41, "PBE0-D3(BJ)": 1.57, "r²SCAN-D4": 1.81, "B2GP-PLYP-D3(BJ)": 1.63}, "agreement": "They agree on its sign, and span 0.40 eV (28% of ωB97M-V's).", "of_which_eV": {"spin–orbit": 0.03}}, "the_ion's_relaxation_from_the_neutral's_structure_in_ωB97M-V_eV": -0.3, "the_extra_electron's_orbital_in_the_relaxed_anion_in_ωB97M-V": {"percent_on": {"Pt 6s": 78, "O 2p": 5, "beyond the free atoms' filled and partly filled shells": 12}, "rms_radius_Å": 2.0, "without_that_electron_it_is_a": "doublet"}}, "breaking": {"a_threshold_is": "The least energy that an electron has to bring, for two parts at rest in their lowest forms. An ion can appear later than that, since no barrier or rate of breaking is calculated, and attachment happens only at the molecule's resonances, which aren't calculated either. A negative threshold means that the step gives out energy. To break a bond into neutrals or an ion pair, an electron usually has to excite the molecule first, which can take several eV more than the energy given. Only the breaks that are listed were calculated, and another, such as one within a ligand or the loss of H2 or HX, may need less.", "breaks": [{"parts": [{"species": "Pt", "name": "platinum atom", "spins": {"Pt": "triplet", "Pt⁺": "doublet", "Pt⁻": "doublet"}, "in_ωB97M-V_eV": {"adiabatic ionisation energy": 8.66, "adiabatic electron affinity": 1.74}}, {"species": "acac", "name": "the neutral radical of the acetylacetonato ligand", "spins": {"acac": "doublet", "acac⁺": "singlet", "acac⁻": "singlet"}, "in_ωB97M-V_eV": {"adiabatic ionisation energy, to acac⁺ (rearranged)": 8.28, "adiabatic electron affinity": 2.71}, "notes": ["acac⁺ has 1 new O–C contact at a bonding distance (1.54 Å).", "In the search's def2-SVP, the lowest form with the neutral's bonds is a triplet 1.3 eV higher, which may not be a minimum."]}], "thresholds": [{"bond dissociation energy at 0 K": "Pt(acac) → Pt + acac", "eV": {"ωB97M-V": 2.8, "PBE0-D3(BJ)": 2.85, "r²SCAN-D4": 3.11, "B2GP-PLYP-D3(BJ)": 2.96}, "agreement": "They agree on its sign, and span 0.31 eV (11% of ωB97M-V's).", "of_which_eV": {"zero-point": -0.1, "spin–orbit": -0.21}}, {"dissociative ionisation": "e⁻ + Pt(acac) → Pt⁺ + acac + 2 e⁻", "eV": {"ωB97M-V": 11.47, "PBE0-D3(BJ)": 11.84, "r²SCAN-D4": 12.3, "B2GP-PLYP-D3(BJ)": 11.89}, "agreement": "They agree on its sign, and span 0.83 eV (7% of ωB97M-V's).", "of_which_eV": {"zero-point": -0.1, "spin–orbit": -0.32}, "dissociation_energy_of_Pt(acac)⁺_into_these_in_ωB97M-V_eV": 4.4}, {"dissociative ionisation": "e⁻ + Pt(acac) → Pt + acac⁺ (rearranged) + 2 e⁻", "eV": {"ωB97M-V": 11.08, "PBE0-D3(BJ)": 11.22, "r²SCAN-D4": 11.53, "B2GP-PLYP-D3(BJ)": 11.28}, "agreement": "They agree on its sign, and span 0.45 eV (4% of ωB97M-V's).", "of_which_eV": {"zero-point": -0.07, "spin–orbit": -0.21}, "dissociation_energy_of_Pt(acac)⁺_into_these_in_ωB97M-V_eV": 4.02}, {"dissociative attachment": "e⁻ + Pt(acac) → Pt⁻ + acac", "eV": {"ωB97M-V": 1.06, "PBE0-D3(BJ)": 0.95, "r²SCAN-D4": 1.03, "B2GP-PLYP-D3(BJ)": 0.99}, "agreement": "They agree on its sign, and span 0.11 eV (10% of ωB97M-V's).", "of_which_eV": {"zero-point": -0.1, "spin–orbit": -0.25}, "dissociation_energy_of_Pt(acac)⁻_into_these_in_ωB97M-V_eV": 2.15}, {"dissociative attachment": "e⁻ + Pt(acac) → Pt + acac⁻", "eV": {"ωB97M-V": 0.09, "PBE0-D3(BJ)": 0.16, "r²SCAN-D4": 0.4, "B2GP-PLYP-D3(BJ)": 0.15}, "agreement": "They agree on its sign, and span 0.31 eV (344% of ωB97M-V's).", "of_which_eV": {"zero-point": -0.09, "spin–orbit": -0.21}, "dissociation_energy_of_Pt(acac)⁻_into_these_in_ωB97M-V_eV": 1.17}, {"ion pair": "e⁻ + Pt(acac) → Pt⁺ + acac⁻ + e⁻", "eV": {"ωB97M-V": 8.75, "PBE0-D3(BJ)": 9.15, "r²SCAN-D4": 9.59, "B2GP-PLYP-D3(BJ)": 9.08}, "agreement": "They agree on its sign, and span 0.84 eV (10% of ωB97M-V's).", "of_which_eV": {"zero-point": -0.09, "spin–orbit": -0.32}}]}], "notes": ["In ωB97M-V the lowest dissociative ionisation here is e⁻ + Pt(acac) → Pt + acac⁺ (rearranged) + 2 e⁻, at 11.08 eV. It's the lowest in the other methods too.", "Of the thresholds given, the lowest whose ion keeps its own bonds is e⁻ + Pt(acac) → Pt⁺ + acac + 2 e⁻, at 11.47 eV.", "In ωB97M-V the lowest dissociative attachment here is e⁻ + Pt(acac) → Pt + acac⁻, at 0.09 eV. It's the lowest in the other methods too."]}, "structures": [{"species": "Pt(acac)", "spin": "doublet", "⟨S²⟩_in_ωB97M-V": 0.76, "in_ωB97X-D3(BJ)": {"parts": [{"part": "Pt", "count": 1, "Hirshfeld_charge_e": 0.21, "Hirshfeld_spin": 0.81}, {"part": "acac", "count": 1, "distances_Å": {"Pt–O": [2.037, 2.037]}, "Hirshfeld_charge_e": -0.21, "Hirshfeld_spin": 0.19}], "angles_degrees": {"O–Pt–O": [101]}, "zero_point_energy_eV": 3.078, "atoms_Å": "Pt 0.000 0.000 0.000; C -3.598 0.080 2.258; C -2.528 0.384 1.233; O -1.489 -0.349 1.345; C -2.769 1.406 0.288; C -1.967 1.898 -0.765; C -2.508 3.020 -1.623; O -0.800 1.511 -1.107; H -4.482 0.720 2.147; H -3.175 0.210 3.266; H -3.896 -0.976 2.162; H -3.737 1.897 0.389; H -1.822 3.879 -1.563; H -3.515 3.336 -1.319; H -2.530 2.690 -2.673"}}, {"species": "Pt(acac)⁺", "spin": "singlet", "spins_relaxed": ["singlet", "triplet", "quintet"], "starts_relaxed": {"by the learned potential": 32, "by DFT": 5}, "in_ωB97X-D3(BJ)": {"parts": [{"part": "Pt", "count": 1, "Hirshfeld_charge_e": 0.66}, {"part": "acac", "count": 1, "distances_Å": {"Pt–O": [1.9, 1.9]}, "Hirshfeld_charge_e": 0.34}], "angles_degrees": {"O–Pt–O": [100]}, "zero_point_energy_eV": 3.103, "atoms_Å": "Pt 0.000 0.000 0.000; C -3.479 -0.020 2.264; C -2.500 0.376 1.203; O -1.405 -0.318 1.239; C -2.781 1.396 0.286; C -1.957 1.857 -0.748; C -2.387 2.959 -1.665; O -0.773 1.403 -1.022; H -4.383 0.598 2.227; H -3.001 0.078 3.251; H -3.748 -1.080 2.129; H -3.749 1.884 0.387; H -1.669 3.791 -1.592; H -3.394 3.316 -1.419; H -2.365 2.592 -2.703"}}, {"species": "Pt(acac)⁻", "spin": "triplet", "⟨S²⟩_in_ωB97M-V": 2.01, "spins_relaxed": ["singlet", "triplet"], "electronic_energies_of_other_low_spins_over_this_one_eV": {"singlet": {"ωB97M-V": 0.18, "PBE0-D3(BJ)": 0.21, "r²SCAN-D4": 0.17, "B2GP-PLYP-D3(BJ)": 0.16, "note": "This is a mixture of spins (⟨S²⟩ is 0.78 in ωB97M-V), so the pure singlet's gap may differ much."}}, "starts_relaxed": {"by the learned potential": 28, "by DFT": 4}, "in_ωB97X-D3(BJ)": {"parts": [{"part": "Pt", "count": 1, "Hirshfeld_charge_e": -0.4, "Hirshfeld_spin": 1.81}, {"part": "acac", "count": 1, "distances_Å": {"Pt–O": [2.211, 2.211]}, "Hirshfeld_charge_e": -0.6, "Hirshfeld_spin": 0.19}], "angles_degrees": {"O–Pt–O": [87]}, "zero_point_energy_eV": 3.037, "atoms_Å": "Pt 0.000 0.000 0.000; C -3.898 0.128 2.236; C -2.820 0.466 1.209; O -1.770 -0.216 1.307; C -3.110 1.490 0.274; C -2.271 1.975 -0.759; C -2.819 3.094 -1.641; O -1.110 1.596 -1.052; H -4.807 0.739 2.123; H -3.485 0.273 3.247; H -4.162 -0.937 2.138; H -4.092 1.960 0.361; H -2.145 3.962 -1.575; H -3.838 3.403 -1.361; H -2.817 2.755 -2.689"}}], "notes_on_the_results": {"doubts": ["ωB97M-V lies 0.37 eV outside the other functionals' range for e⁻ + Pt(acac) → Pt⁺ + acac + 2 e⁻ (and over 0.3 eV for 1 more threshold), so the main value is unsure. In smaller compounds of transition metals where it did so, CCSD(T) usually lay towards the others.", "The spin–orbit shift, which is only rough for a transition metal's ions, is 0.32 eV for e⁻ + Pt(acac) → Pt⁺ + acac + 2 e⁻ (and over 0.3 eV for 1 more threshold).", "The singlet of Pt lies too close to its triplet to be sure of its spin."]}, "run_times": ["ωB97X-D3(BJ) relaxations of a neutral species, with its vibrations, and its single points in four functionals and with spin–orbit coupling, and its ions at that structure, its Hartree–Fock orbitals and its dipole in small fields, in PySCF, 2 runs (14 to 15 atoms): 653 to 1,753 s each on 8 vCPUs (AMD EPYC).", "search over the ions' shapes, conformers and spins, with the learned potential OrbMol-v2, 2 runs (14 to 15 atoms): 57 to 151 s each on 4 vCPUs (AMD EPYC).", "ωB97X-D3(BJ) relaxations of a cation, with its vibrations, and its single points in four functionals and with spin–orbit coupling, in PySCF, 2 runs (14 to 15 atoms): 431 to 922 s each on 8 vCPUs (AMD EPYC).", "ωB97X-D3(BJ) relaxations of an anion, with its vibrations, and its single points in four functionals and with spin–orbit coupling, in PySCF, 2 runs (14 to 15 atoms): 517 to 1,774 s each on 8 vCPUs (AMD EPYC, Intel Xeon).", "ωB97X-D3(BJ) relaxations of a neutral species, with its vibrations, and its single points in four functionals and with spin–orbit coupling, and its ions at that structure, its Hartree–Fock orbitals and its dipole in small fields, in PySCF (1 atoms): 204 s on 4 vCPUs (AMD EPYC).", "ωB97X-D3(BJ) relaxations of a cation, with its vibrations, and its single points in four functionals and with spin–orbit coupling, in PySCF (1 atoms): 109 s on 4 vCPUs (AMD EPYC).", "ωB97X-D3(BJ) relaxations of an anion, with its vibrations, and its single points in four functionals and with spin–orbit coupling, in PySCF (1 atoms): 114 s on 4 vCPUs (AMD EPYC)."]}